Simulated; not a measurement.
{"material": "amorphous Hf₇₉Si₂₁ oxynitride with 14% N", "family": "amorphous high-κ oxides", "design": {"base": "Hf", "second": "Si", "second_percent": 21, "third": null, "third_percent": 0, "fourth": null, "fourth_percent": 0, "nitrogen": 14}, "nominal_atomic_percent": {"Hf": 27.53, "N": 9.12, "O": 56.03, "Si": 7.32}, "method": "One cell of this glass, which learned potentials quenched from the melt and DFT then relaxed. One cell's values scatter about the glass's. Springs kept the hot anions from pairing. So fast a quench leaves more disorder than a real glass has, and the composition may really crystallise or unmix. VASP then calculated the cells in r²SCAN+rVV10 at one k-point, without spin. A cell counts as relaxed if no force is over 0.15 eV/Å. A learned potential proposes how the ions follow a strain or a field, and directions in which it slides are pinned. That can leave one cell's modulus a fifth too high. The moduli are Voigt's averages, an upper bound. Neighbours are counted within 1.32 times the cation's usual distance to its three nearest anions, and their means are over the cations. The mean bond length averages each kind of bond's median. The formation energy is from the elements' crystals and molecules, whose runs had their own cutoff and k-meshes, with no correction. The electrons' responses are plain r²SCAN's. The spectrum is of independent electrons on a finer mesh, with the empty bands raised by HSE06's shift. Tauc's line is fitted where α is 30,000 to 200,000 per cm, and no gap is given where it ends well below the cells' lowest transitions. The index is at 633 nm, from ε∞ in a finite field, with that spectrum's dispersion.", "check_against_measurements": {"summary": "Against measurements on dense films and bulk glasses of oxides and oxynitrides, this method's mean error, and its root-mean-square error in a change, were: density 1% low and 5% (45 cases); Young's modulus 18% low and 21% (29 cases); index 1% high and 3% (34 cases); dielectric constant κ 3% low and 37% (76 cases); Tauc gap 13% low and 23% (31 cases, and 1 with no value). Over amorphous materials of all sorts, they were 1% high and 2% for 50 bond lengths, and 1% high and 13% for 53 coordination numbers. No formation energy or thermal conductivity was compared.", "properties": {"density": {"bar": "met", "least_change_taken_as_resolved": "12%"}, "Young's modulus": {"bar": "missed, with an error in a change of 21% (23% among films), against a bar of 11% and 64% for predicting no change", "least_change_taken_as_resolved": "26%"}, "refractive index": {"bar": "missed, with an error in a change of 4.1% among films, against a bar of 3.5% and 19% for predicting no change", "least_change_taken_as_resolved": "7%"}, "dielectric constant κ": {"bar": "missed, with an error in a change of 37% (45% among films), against a bar of 15% and 90% for predicting no change", "least_change_taken_as_resolved": "57%"}, "Tauc gap": {"bar": "missed, with an error in a change of 23%, against a bar of 9% and 39% for predicting no change", "least_change_taken_as_resolved": "26%"}, "mean bond length": {"bar": "missed, with an error in a change of 2.7% among films, against a bar of 2% and 22% for predicting no change", "least_change_taken_as_resolved": "4%"}, "mean coordination number": {"bar": "missed, with an error in a change of 13% (15% among films), against a bar of 10% and 69% for predicting no change", "least_change_taken_as_resolved": "17%"}}}, "atoms_in_the_cell": {"Hf": 29, "N": 10, "O": 59, "Si": 8}, "density_g_per_cm3": 8.131, "mean_coordination": 5.703, "mean_bond_length_angstrom": 2.043, "formation_energy_ev_per_atom": -3.236, "static_dielectric_constant": 15.276, "refractive_index": 2.075, "tauc_gap_ev": 4.458, "electronic_dielectric_constant": 4.159, "hse06_gap_between_levels_at_gamma_ev": 4.515, "failures": ["It gave no elastic constants. They came out unstable, which this method's noise can cause."], "structure_from_the_learned_potential": {"cubic_cell_side_angstrom": 10.995, "positions_angstrom": {"Hf": [[6.536, 10.747, 9.481], [1.688, 8.683, 6.552], [4.269, 6.479, 6.412], [4.048, 10.787, 3.801], [3.236, 2.688, 6.653], [10.142, 5.995, 8.38], [1.053, 5.234, 6.106], [10.183, 7.858, 0.334], [9.488, 0.206, 1.3], [8.868, 5.085, 5.038], [0.628, 2.57, 8.343], [7.523, 5.17, 10.797], [9.722, 8.023, 5.346], [2.862, 7.944, 3.657], [2.72, 8.602, 9.735], [5.146, 9.787, 6.685], [8.499, 3.203, 2.409], [6.306, 7.975, 4.1], [6.195, 1.41, 1.12], [5.908, 2.896, 8.715], [8.678, 0.062, 7.074], [7.638, 10.871, 4.024], [10.594, 2.01, 5.222], [7.189, 7.711, 8.05], [3.485, 2.812, 3.328], [0.897, 2.224, 0.855], [3.422, 1.042, 9.512], [6.988, 8.395, 0.91], [5.798, 4.973, 2.552]], "N": [[1.069, 4.363, 1.275], [5.388, 1.548, 10.169], [7.782, 1.226, 2.485], [5.775, 10.606, 4.902], [7.022, 9.811, 7.594], [7.585, 1.358, 8.315], [3.045, 10.314, 10.785], [0.423, 0.127, 0.689], [2.001, 9.849, 2.636], [6.664, 3.645, 1.272]], "O": [[8.893, 9.356, 0.664], [9.955, 4.721, 6.753], [4.563, 6.751, 4.364], [1.234, 8.558, 0.208], [5.863, 7.941, 6.216], [5.379, 2.667, 6.607], [3.474, 6.773, 10.122], [2.212, 1.876, 2.213], [0.805, 4.553, 8.266], [3.413, 8.298, 7.626], [4.526, 8.954, 3.081], [8.138, 1.062, 10.817], [7.285, 9.239, 2.841], [7.775, 3.476, 9.638], [10.133, 2.409, 9.702], [4.641, 10.707, 8.428], [5.817, 5.235, 6.274], [3.119, 4.772, 6.56], [10.139, 8.069, 9.238], [7.609, 4.737, 3.441], [10.665, 5.929, 10.405], [10.059, 10.205, 3.031], [0.707, 0.548, 4.502], [10.651, 6.196, 4.837], [1.777, 2.157, 10.054], [8.932, 7.236, 7.014], [5.292, 3.706, 4.185], [9.834, 3.524, 4.075], [7.667, 3.595, 5.78], [1.171, 3.094, 6.125], [0.662, 6.965, 7.271], [8.125, 6.036, 9.02], [5.92, 6.586, 0.055], [8.098, 7.019, 4.572], [2.371, 6.627, 2.348], [8.77, 1.07, 5.251], [8.464, 9.572, 5.353], [5.361, 6.793, 8.363], [4.738, 1.262, 2.516], [3.799, 4.453, 1.988], [10.58, 9.409, 6.827], [10.643, 6.629, 1.822], [9.259, 4.464, 0.931], [2.356, 7.012, 5.486], [6.241, 10.382, 0.571], [6.908, 8.675, 9.824], [3.433, 1.579, 4.908], [0.681, 8.823, 4.6], [2.127, 4.344, 3.835], [10.328, 1.524, 7.147], [2.228, 1.266, 7.712], [8.357, 6.925, 0.525], [5.506, 4.65, 9.709], [1.276, 9.455, 8.543], [3.882, 2.883, 8.546], [9.663, 10.602, 8.87], [10.118, 2.14, 1.76], [6.298, 6.915, 2.394], [3.186, 9.637, 5.382]], "Si": [[0.597, 10.191, 3.61], [10.623, 9.41, 8.481], [2.229, 5.025, 2.313], [1.725, 10.077, 0.902], [10.713, 5.27, 0.932], [4.935, 6.175, 9.82], [8.564, 2.045, 9.557], [6.103, 3.781, 5.646]]}}, "structure_relaxed_by_dft": {"cubic_cell_side_angstrom": 10.982, "positions_angstrom": {"Hf": [[6.54, 10.728, 9.481], [1.681, 8.664, 6.545], [4.271, 6.458, 6.409], [4.023, 10.771, 3.797], [3.233, 2.688, 6.641], [10.144, 5.985, 8.361], [1.055, 5.231, 6.077], [10.173, 7.855, 0.322], [9.452, 0.195, 1.308], [8.853, 5.1, 5.024], [0.636, 2.566, 8.337], [7.518, 5.168, 10.784], [9.706, 8.032, 5.321], [2.863, 7.935, 3.662], [2.753, 8.619, 9.715], [5.131, 9.76, 6.697], [8.491, 3.208, 2.413], [6.302, 7.999, 4.102], [6.178, 1.425, 1.116], [5.923, 2.903, 8.687], [8.67, 0.066, 7.058], [7.605, 10.876, 4.026], [10.576, 2.026, 5.221], [7.194, 7.691, 8.037], [3.489, 2.804, 3.314], [0.881, 2.202, 0.85], [3.427, 1.052, 9.501], [6.978, 8.385, 0.911], [5.782, 4.995, 2.558]], "N": [[1.06, 4.345, 1.284], [5.394, 1.548, 10.138], [7.769, 1.231, 2.476], [5.752, 10.571, 4.896], [7.007, 9.8, 7.592], [7.584, 1.359, 8.299], [3.045, 10.325, 10.794], [0.406, 0.11, 0.697], [1.99, 9.827, 2.636], [6.648, 3.643, 1.278]], "O": [[8.88, 9.347, 0.647], [9.955, 4.717, 6.728], [4.574, 6.739, 4.364], [1.245, 8.545, 0.185], [5.863, 7.925, 6.213], [5.381, 2.636, 6.587], [3.463, 6.769, 10.112], [2.216, 1.864, 2.196], [0.801, 4.553, 8.26], [3.418, 8.288, 7.606], [4.524, 8.946, 3.068], [8.112, 1.046, 10.798], [7.292, 9.252, 2.837], [7.779, 3.473, 9.634], [10.135, 2.392, 9.709], [4.609, 10.651, 8.455], [5.819, 5.205, 6.295], [3.11, 4.767, 6.557], [10.119, 8.056, 9.216], [7.581, 4.745, 3.448], [10.657, 5.924, 10.387], [10.036, 10.157, 3.035], [0.688, 0.56, 4.484], [10.634, 6.199, 4.819], [1.786, 2.16, 10.046], [8.927, 7.229, 6.988], [5.282, 3.701, 4.182], [9.827, 3.535, 4.062], [7.676, 3.579, 5.768], [1.166, 3.089, 6.134], [0.659, 6.96, 7.245], [8.125, 6.021, 9.002], [5.908, 6.575, 0.071], [8.087, 7.025, 4.554], [2.363, 6.622, 2.351], [8.77, 1.076, 5.236], [8.427, 9.568, 5.355], [5.36, 6.784, 8.36], [4.732, 1.265, 2.518], [3.788, 4.453, 2.002], [10.563, 9.396, 6.82], [10.628, 6.632, 1.817], [9.244, 4.468, 0.933], [2.364, 6.996, 5.478], [6.227, 10.363, 0.573], [6.899, 8.647, 9.814], [3.426, 1.582, 4.901], [0.69, 8.816, 4.607], [2.111, 4.341, 3.853], [10.322, 1.516, 7.142], [2.236, 1.259, 7.702], [8.349, 6.92, 0.517], [5.507, 4.641, 9.702], [1.279, 9.437, 8.536], [3.896, 2.883, 8.526], [9.643, 10.593, 8.867], [10.087, 2.133, 1.735], [6.298, 6.93, 2.401], [3.175, 9.617, 5.363]], "Si": [[0.59, 10.178, 3.605], [10.614, 9.406, 8.476], [2.211, 5.02, 2.322], [1.72, 10.057, 0.901], [10.702, 5.267, 0.928], [4.923, 6.161, 9.817], [8.561, 2.038, 9.545], [6.105, 3.758, 5.636]]}}, "run_times": ["melt and quench on the learned potential PET-MAD-S 1.6 (with VASP's single points, to correct its pressure), 6 runs (95 to 106 atoms): 6,782 to 10,440 s each on 4 vCPUs (AMD EPYC).", "r²SCAN+rVV10 relaxation in VASP, 6 runs (95 to 106 atoms): 364 to 856 s each on 16 vCPUs (AMD EPYC, Intel Xeon).", "r²SCAN response to a field in VASP, 4 runs (95 to 106 atoms): 790 to 1,840 s each on 16 vCPUs (AMD EPYC, Intel Xeon).", "r²SCAN+rVV10 force constants in VASP, 4 runs (95 to 106 atoms): 493 to 1,066 s each on 16 vCPUs (AMD EPYC, Intel Xeon).", "r²SCAN+rVV10 elastic constants in VASP, with no result: 1,617 s on 16 vCPUs (AMD EPYC).", "HSE06 levels in VASP, 4 runs (95 to 106 atoms): 214 to 292 s each on 16 vCPUs (AMD EPYC, Intel Xeon).", "r²SCAN optical spectrum in VASP, 4 runs (95 to 106 atoms): 428 to 886 s each on 16 vCPUs (AMD EPYC, Intel Xeon).", "r²SCAN+rVV10 elastic constants in VASP, 5 runs (95 to 103 atoms): 1,008 to 1,454 s each on 16 vCPUs (AMD EPYC, Intel Xeon)."]}